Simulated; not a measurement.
{"step": "RuF5* → RuF4* + F*", "face": "RuAl(110)", "about": "Part of a network of reactions for the thermal atomic layer deposition of RuAl on itself. The slab was cut from the crystal at rev-vdW-DF2's lattice (a = 2.993 Å), and is 6.3 Å thick, with its lowest 50% of atoms held and Al and Ru outermost. In rev-vdW-DF2 its surface energy is 42% above that of the lowest face that was tried, (100), at chemical potentials midway between those of the film's equilibria with its two neighbouring solids. In rev-vdW-DF2's tests of this slab with Cl, CO and an adatom, a finer k-mesh than the energies' moved an energy of adsorption by up to 0.007 eV (0.4%), a wider cell (where the site was the same) by 0.01 eV (0.6%), and more held layers by 0.05 eV (2.7%), where the percentages are of those energies' mean size. The clean slab has no moment in rev-vdW-DF2, but r²SCAN+rVV10 has a magnetic state that is 1 meV an atom lower, which isn't used.", "method": "Plane-wave PAW DFT in our DFT code. rev-vdW-DF2 made the structures and vibrations, from starts that learned potentials proposed, and r²SCAN+rVV10, optB88-vdW and RPBE are single points on those structures. optB88-vdW is close kin to rev-vdW-DF2, so their agreement shows little, and RPBE has no dispersion, so it binds large fragments too weakly. A star marks what is adsorbed. Each fragment is alone in its cell on a clean face, where a film that grows is crowded and rough. Energies are electronic, with no zero-point energy unless they say so. The slab is Al32Ru32, with its lowest 32 atoms held, in a cell of 1.01 nm² by 22.5 Å, with a dipole correction. Its k-mesh is 2×2 shifted for structures and 3×3 for energies, which are extrapolated from a Gaussian smearing of 0.2 eV. Each energy had a search for lower electronic states. rev-vdW-DF2's also tested for a magnet, and the other methods have spin only where it found one. Wavenumbers are with the slab held still, so by the reduced mass the stretch of a bond to one of its atoms is too low, by up to about half where that atom is much the lighter. Reactants and products are each at their lowest found, and apart, from runs that aren't among those timed here. For a metal complex that any cycle doses, a whole silane, H2, O2, O3 and N2O, that is only among the forms in which it lands from the gas. Free molecules and solids were relaxed in rev-vdW-DF2 too, in cells and meshes of their own, and each method has one cutoff for them and the slab. Atoms count as bonded within 1.22 times the sum of their covalent radii plus 0.1 Å, and hollows of different stacking aren't told apart.", "search": "The learned potential PET-MAD began 18 scans and 40 guesses with the bonds half made, and refined the lowest, which it also tried at 24 other places. Another learned potential climbed from 32 copies of the lowest tops. DFT tried 3 of the lowest paths, and a lower one may exist. Moves between sites and conformers are taken to be faster than the step. One calculator jumped between all these structures, which is the likely cause of any warning on its trajectory's energy.", "known_errors": ["Against 15 barriers of small molecules on Ru, Rh, Ir and NiAl, derived from measurements (three are those of functionals that match molecular beams, one of them RPBE), the mean absolute error was 0.41 eV (46% of the mean size) in rev-vdW-DF2, 0.50 (55%) in r²SCAN+rVV10, 0.35 (39%) in optB88-vdW and 0.16 (18%) in RPBE. On average rev-vdW-DF2 put the 7 from the gas 0.56 eV (77%) too low, the 5 splittings on the surface 0.29 eV (31%) too low and the 3 recombinations 0.28 eV (22%) too high. In rev-vdW-DF2, 29 differences between them of over 0.2 eV (0.87 on average) were 58% off, and 86% had the right sign. So rev-vdW-DF2 missed our pass mark (0.2 eV and 25%, with differences under 50% off and 85% right in sign). RPBE met it. Trends between faces are barely tested. No measured case had a halogen, a precursor or a large ligand, or was on Mo or a silicide.", "In all 26 whole reactions that were checked against tabulated enthalpies (of metal halides, carbonyls and RuO₄), all four methods put the way from the gaseous precursor to the film too far uphill, by a mean 1.6 to 1.9 eV a molecule (47% to 57% of the mean size). Their spread doesn't show this error, and how it's shared among the steps is unknown.", "A random 162 steps were searched again on PET-MAD alone, about three times as hard and from another seed. In rev-vdW-DF2 its top was over 0.1 eV lower (about 14% of a typical barrier) in 24, and that much higher in 11. Only 10 of the lower ones were converged saddles that lead to the products, and those were at most 0.5 eV lower.", "As a test of the program alone, VASP made r²SCAN+rVV10 single points on the same structures for 1099 steps of smaller fragments without spin. Its barriers differed from our DFT code's by a mean 0.004 eV (0.6% of their mean size), and by at most 0.03."], "outcome": "The top is a saddle that was converged on DFT's forces, with a negative curvature along its mode. DFT relaxations from its two sides gave the structures before and after it. Those could stop at 0.05 eV/Å, so either may be a shelf and no true minimum.", "top_above_the_reactants_eV": {"rev-vdW-DF2": 0.1, "r²SCAN+rVV10": 0.13, "optB88-vdW": 0.08, "RPBE": 0.04, "range": "0.09 eV, of values near zero (0.05 eV without RPBE)"}, "top_above_the_free_molecule_eV": {"rev-vdW-DF2": -5.33, "r²SCAN+rVV10": -5.42, "optB88-vdW": -5.58, "RPBE": -3.78, "range": "1.80 eV, 36% of their mean size (0.25 eV without RPBE)", "signs": "agree"}, "reaction_energy_eV": {"rev-vdW-DF2": -1.02, "r²SCAN+rVV10": -0.94, "optB88-vdW": -1.07, "RPBE": -0.89, "range": "0.18 eV, 18% of their mean size (0.13 eV without RPBE)", "signs": "agree"}, "rates": {"about": "By transition-state theory, at kT/h over the highest in free energy of the top and the two sides, with no tunnelling, diffusion or count of equivalent paths. Where two fragments meet, a constant is per site, and is to be multiplied by both coverages. The adsorbate's atoms vibrate harmonically on a rigid slab, with imaginary modes and those under 50 cm⁻¹ raised to that, which understates the entropy of what is loosely bound.", "°C": [200, 300, 400], "forward": {"rev-vdW-DF2_zero_point_change_to_the_top_eV": -0.04, "rev-vdW-DF2_prefactor_over_the_top_at_300_°C_per_s": "2.0e+13", "log10_rate_constant_per_s": {"rev-vdW-DF2": [12.6, 12.7, 12.9], "r²SCAN+rVV10": [12.2, 12.4, 12.6], "optB88-vdW": [12.7, 12.9, 13.0], "RPBE": [13.0, 13.1, 13.1], "range": [0.8, 0.7, 0.5], "range_without_RPBE": [0.5, 0.5, 0.4]}}, "backward": {"rev-vdW-DF2_zero_point_change_to_the_top_eV": -0.02, "rev-vdW-DF2_prefactor_over_the_top_at_300_°C_per_s": "1.9e+13", "log10_rate_constant_per_s": {"rev-vdW-DF2": [1.5, 3.6, 5.0], "r²SCAN+rVV10": [2.0, 4.0, 5.4], "optB88-vdW": [1.1, 3.3, 4.8], "RPBE": [3.3, 5.1, 6.3], "range": [2.2, 1.8, 1.5], "range_without_RPBE": [0.9, 0.7, 0.6]}}, "from_the_gas": {"about": "Of an ideal gas that is trapped at every collision, and then either leaves or takes this step, on 15 sites a nm².", "collisions_per_site_and_s_at_10_Pa": [5800.0, 5200.0, 4800.0], "log10_chance_per_collision": {"rev-vdW-DF2": [0.0, 0.0, 0.0], "r²SCAN+rVV10": [0.0, 0.0, 0.0], "optB88-vdW": [0.0, 0.0, 0.0], "RPBE": [0.0, 0.0, 0.0], "range": [0.0, 0.0, 0.0], "range_without_RPBE": [0.0, 0.0, 0.0]}}}, "in_rev-vdW-DF2": {"apart": {"RuF5*": "Ru to 2 Al and 1 Ru; F to 1 Al (×4)", "RuF4*": "Ru to 4 Al and 1 Ru; F to 1 Al (×4)", "F*": "F to 2 Al"}, "along_the_path": {"before": {"eV_against_the_top_on_the_structures_mesh": -0.09, "parting_Ru1–F6_Å": 2.14, "bonded": "Ru to 2 Al and 1 Ru; F to 1 Al (×4)"}, "top": {"eV_against_the_top_on_the_structures_mesh": 0.0, "parting_Ru1–F6_Å": 2.27, "bonded": "Ru to 2 Al and 1 Ru; F to 1 Al (×4)"}, "after": {"eV_against_the_top_on_the_structures_mesh": -1.65, "parting_Ru1–F6_Å": 3.97, "bonded": "Ru to 2 Al and 2 Ru; F to 1 Al (×4)"}}, "at_the_top": {"bonds_to_the_slab_Å": {"Ru1–Ru(s)": [2.27], "Ru1–Al(s)": [3.03, 3.03], "F2–Al(s)": [1.81], "F3–Al(s)": [1.78], "F5–Al(s)": [1.81], "F6–Al(s)": [1.78]}, "own_bonds_Å": {"Ru1–F2": 2.15, "Ru1–F3": 2.27, "Ru1–F4": 1.89, "Ru1–F5": 2.15, "Ru1–F6": 2.27}, "bader_charge_e": -2.52, "bader_charges_e": {"Ru1": 1.25, "F2": -0.8, "F3": -0.82, "F4": -0.53, "F5": -0.8, "F6": -0.82}, "work_function_eV": {"clean": 4.91, "with_it": 6.16}, "d_band_centre_of_the_bonded_atoms_when_clean_eV": -0.83, "moment_of_the_cell_μB": 0.61, "largest_move_of_a_slab_atom_Å": 0.28, "wavenumbers_cm-1": "259i 60 68 73 111 123 144 160 176 184 200 276 294 400 403 438 442 589", "structure_Å": "Ru1 0.00 0.00 1.92; F2 -0.72 2.03 1.98; F3 -2.26 -0.23 1.94; F4 -0.27 -0.38 3.76; F5 2.15 0.00 1.98; F6 0.54 -2.21 1.94; Al(s) -1.09 2.26 0.22; Al(s) 2.50 -0.27 0.22; Ru(s) -0.27 -0.38 -0.30; Al(s) -2.88 -0.28 0.27; Al(s) 0.69 -2.81 0.27"}}, "notes": ["Past the top further bonds part, to give RuF3* + 2 F*, so the path doesn't end at the equation's products, and any backward rate follows only from detailed balance."], "doubts": ["Some of these results are doubtful; see the notes after them."], "notes_on_the_results": {"doubts": ["RuF4* has a moment, but r²SCAN+rVV10 would make the whole slab a magnet. So that method ran without spin, and its energy includes rev-vdW-DF2's change with spin, of -0.00 eV.", "The top has a moment, but r²SCAN+rVV10 would make the whole slab a magnet. So that method ran without spin, and its energy includes rev-vdW-DF2's change with spin, of -0.02 eV.", "On PET-MAD the molecule broke as it landed in 61 of 112 tries, so it probably also has a faster way to split than this one."]}, "run_times": ["a search for a fragment's poses with the learned potential PET-MAD (70 atoms): 698 s on 16 vCPUs (AMD EPYC).", "a search for a step's saddles with the learned potential PET-MAD (70 atoms): 364 s on 16 vCPUs (AMD EPYC).", "rev-vdW-DF2 search for a saddle and its ends in our DFT code, with the learned potential PET-MAD choosing the steps, 2 runs (70 atoms): 500 to 620 s each on 16 vCPUs (AMD EPYC, Intel Xeon).", "rev-vdW-DF2 relaxation of a slab in our DFT code (64 atoms): 22 s on 16 vCPUs (AMD EPYC).", "rev-vdW-DF2 single point on a slab in our DFT code, with a search for lower electronic states, 4 runs (64 to 70 atoms): 34 to 566 s each on 16 vCPUs (AMD EPYC, Intel Xeon).", "r²SCAN+rVV10 single point on a slab in our DFT code, with a search for lower electronic states, 2 runs (64 to 70 atoms): 60 to 108 s each on 16 vCPUs (AMD EPYC).", "optB88-vdW single point on a slab in our DFT code, with a search for lower electronic states, 2 runs (64 to 70 atoms): 61 to 462 s each on 16 vCPUs (Intel Xeon).", "RPBE single point on a slab in our DFT code, with a search for lower electronic states, 2 runs (64 to 70 atoms): 22 to 469 s each on 16 vCPUs (Intel Xeon).", "searches for saddles and their ends with a learned potential, and not DFT (70 atoms): 27 s on one shared H100.", "rev-vdW-DF2 force constants of an adsorbate by finite differences in our DFT code (70 atoms): 904 s on 16 vCPUs (Intel Xeon)."]}